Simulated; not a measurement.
{"formula": "TiWN2", "space_group": "P4/mmm", "property": "vacancy", "of": {"defect": "Ti vacancy", "charge": 0}, "method": {"name": "r²SCAN supercell, relaxed in a fixed cell", "program": "dft", "known_error": "In 25 pure metals the vacancy's energy was 0.3 eV from the measured one on average and up to 1.1 eV off; no alloy or metallic compound was checked, and of magnetic compounds only two oxides, whose O vacancies were 0.3 and 0.9 eV too high."}, "notes": ["The values leave out spin–orbit coupling."], "structure": {"cell": {"a": 3.027, "c": 4.275}, "sites": [["Ti", "1a", 0, 0, 0], ["W", "1d", 0.5, 0.5, 0.5], ["N", "1b", 0, 0, 0.5], ["N", "1c", 0.5, 0.5, 0]], "relaxed_in": "r²SCAN", "starting_structure": "an ordered model of a disordered alloy, made by putting other elements into a structure from the Materials Project or the Crystallography Open Database and relaxing it with the learned potential PET-OMat"}, "values": {"formation_energy_with_its_atom_put_in_its_element_eV": null, "element_as": null, "change_of_net_moment_muB": null}, "ground_state": {"method": "r²SCAN", "program": "dft", "energy_above_hull_meV_per_atom": 317, "magnetic_order": "none"}, "notes_on_the_results": {"notes": ["Its energy isn't settled. The crystal itself has a lower form, into which the defect lets it relax. With the atom put back, the supercell of 72 atoms relaxes to 74 meV per atom under the crystal, or 5.34 eV in all. There N has moved furthest, by 0.29 Å, and to within 0.1 Å the space group is P-1. In a supercell of 72 atoms that repeats every 9.6 Å, the calculation gave 1.94 eV for the vacancy, against ω-Ti (space group P6/mmm, lower in r²SCAN than its usual form). The vacancy is set against the supercell relaxed without it, which lies 5.34 eV under the undistorted crystal. A lone vacancy's energy in this crystal may be very different, so nothing here counts as a value. A learned potential (PET-OMat) finds the crystal itself ready to distort, as DFT does, so DFT started from the undistorted crystal. Other minima weren't looked for, and one may be lower."]}, "run_times": {"this_property": ["The learned potential PET-OMat, relaxations of a supercell with a vacancy (71 atoms, 1 defect position): 33 s on 16 vCPUs (AMD EPYC).", "r²SCAN relaxation in a fixed cell, 2 runs (3×3×3 k-mesh): 63 s (72 atoms, 7 steps) and 92 s (71 atoms, 14 steps) on 16 vCPUs (AMD EPYC).", "r²SCAN single point, 5 runs: from 35 s (4 atoms, 3,888 k-points) to 3.1 min (71 atoms, 6×6×6 k-mesh) on 16 vCPUs, summing to 8.2 min.", "r²SCAN single point (4 atoms, 486 k-points): 16 s on 4 vCPUs (Intel Xeon Platinum 8259CL).", "Together these used 3.0 vCPU-hours.", "Its runs, timed or not, include those on the perfect crystal, but not any shared ones behind its element's energy."]}}